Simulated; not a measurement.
{"formula": "LaPdIn", "space_group": "P-62m", "property": "plasma frequency and Fermi velocity", "method": {"name": "r²SCAN", "program": "The DFT code and BoltzTraP2 26.3.1", "known_error": "In our tests on 28 metals, its plasma frequencies missed the measured ones by 13% in the median and were mostly too high, most of all in the magnets Fe and FeSn, at 1.7 and 2.6 times the measured."}, "notes": ["BoltzTraP2 interpolated the bands from 228 irreducible k-points. The sums over the Fermi surface are at 300 K, without spin–orbit coupling. The plasma frequency is Drude's, unscreened. All electrons are taken to have one mean free path λ, which isn't calculated. Correlations that make electrons heavier are left out."], "values": {"plasma_frequency_eV": 3.29, "rms_fermi_velocity_1e5_m_per_s": 3.14, "resistivity_times_mean_free_path_1e-16_ohm_m2": 17.4, "lowest_plasma_frequency_eV": 2.81, "highest_plasma_frequency_eV": 4.08, "resistivity_times_mean_free_path_along_best_axis_1e-16_ohm_m2": 10.8, "resistivity_times_mean_free_path_along_worst_axis_1e-16_ohm_m2": 25.0}, "structure": {"cell": {"a": 7.791, "c": 4.146}, "sites": [["La", "3f", 0.4146, 0, 0], ["Pd", "1a", 0, 0, 0], ["Pd", "2d", "1/3", "2/3", 0.5], ["In", "3g", 0.7551, 0, 0.5]], "relaxed_in": "r²SCAN", "starting_structure": "a calculated one from the Open Quantum Materials Database"}, "ground_state": {"method": "r²SCAN", "program": "dft", "energy_above_hull_meV_per_atom": 0, "magnetic_order": "none"}, "notes_on_the_results": {"notes": ["The plasma frequency is 2.81 eV in the ab plane and 4.08 along c, with a root mean square of 3.29.", "The resistivity times λ is 25.0 × 10⁻¹⁶ Ω m² in the ab plane and 10.8 along c, with a harmonic mean of 17.4."]}, "run_times": {"this_property": ["r²SCAN single point with band energies (9 atoms, 250 k-points, bands at 42 k-points): 27 s on 4 vCPUs (AMD EPYC).", "r²SCAN single point with band energies, 4 runs (9 atoms, 250 k-points): from 20 s (bands at 108 k-points) to 38 s (bands at 228 k-points) on 16 vCPUs, summing to 2.0 min.", "BoltzTraP2, band interpolation and Boltzmann transport, 3 runs (9 atoms, 6 bands): from 3 s (108 irreducible k-points) to 4 s (228 irreducible k-points) on 4 vCPUs (AMD EPYC), summing to 11 s.", "Together these used 35 vCPU-minutes."]}}